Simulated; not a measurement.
{"formula": "Sc3RhAu2", "space_group": "P4/mmm", "property": "orbital make-up of the electronic states", "method": {"name": "r²SCAN, with Löwdin's projections of the states", "program": "our DFT code", "known_error": "In our tests on 61 crystals, our DFT code and VASP agreed within 0.05 eV on a centre and 1 point on a share nine times in ten, but another choice of orbitals often changes a share by 10 to 60% of itself, and typically moves a centre by 0.1 eV, or by 0.3 for an early metal's d and 0.7 for a metal's p."}, "notes": ["Our DFT code projects the states on free atoms' orbitals, made orthogonal by Löwdin's method, and our own script averages over energy, so counts and shares are approximate.", "A shell's centre is the mean energy of the middle 80% of its filled states, over all its element's atoms, and its marks are the means around their 10% and 90% points. Its count includes its share of the bonds, so a formally empty shell has one too.", "Energies are from the Fermi level, and states are counted down to −12 eV, or −17 for Sc 3d. A shell may have gaps between its marks, so its centre is a mean and needn't be a level. Weight in a distant band can pull a mark far out, and the centre too.", "Densities of states are of both spins, and are converged to about 5%, except beside narrow peaks and in dips. Those at the Fermi level are averaged over about 0.1 eV, so beside a steep edge they take in its tail.", "The rest of the states lies in shells that aren't named, such as most elements' outer s, or in no orbital, as between the atoms. Most metals' empty p shells aren't projected on, so their neighbours' counts and shares take in part of that weight.", "The d shell of Sc is wide enough to take in part of the neighbours' states, so its weight in the filled states and at the Fermi level can be too high.", "These states are calculated without spin–orbit coupling, which would split Au 5d."], "values": {"filled_shells": {"Sc 3d": {"electrons_per_atom": 1.8, "centre_eV": -2.53, "lower_mark_eV": -5.6, "upper_mark_eV": -0.3}, "Rh 4d": {"electrons_per_atom": 8.5, "centre_eV": -2.88, "lower_mark_eV": -4.0, "upper_mark_eV": -1.8}, "Au 5d": {"electrons_per_atom": 9.6, "centre_eV": -5.27, "lower_mark_eV": -6.0, "upper_mark_eV": -4.1}}, "states_at_the_fermi_level_per_eV_per_atom": 0.59, "mean_states_per_eV_per_atom_in_ranges_from_the_fermi_level": {"−1.5 to 0 eV": 0.46, "−0.3 to 0 eV": 0.57, "0 to 0.3 eV": 0.65, "0 to 1.5 eV": 1.05}, "shares_at_the_fermi_level_percent": {"Sc 3d": 52, "Rh 4d": 15, "Au 5d": 5, "the rest": 28}, "states_at_the_fermi_level_per_eV_per_atom_of_its_element": {"Sc 3d": 0.61, "Rh 4d": 0.52, "Au 5d": 0.086}}, "structure": {"cell": {"a": 3.294, "c": 10.19}, "sites": [["Sc", "1a", 0, 0, 0], ["Sc", "2g", 0, 0, 0.3454], ["Rh", "1d", 0.5, 0.5, 0.5], ["Au", "2h", 0.5, 0.5, 0.1745]], "relaxed_in": "r²SCAN", "starting_structure": "a calculated one from the Alexandria database"}, "ground_state": {"method": "r²SCAN", "program": "our DFT code", "energy_above_hull_meV_per_atom": 20, "magnetic_order": "none"}, "notes_on_the_results": {"notes": ["Within 1.5 eV of the Fermi level the density of states, per eV and atom and averaged over about 0.1 eV, is highest (1.53) at the upper end of that range. Within 1.5 eV of the Fermi level it is lowest (0.26) at −1.45 eV."]}, "run_times": {"this_property": ["Our DFT code, r²SCAN single point with density of states (6 atoms, 484 k-points, 2,800-point k-mesh for the density of states): 34 s on 4 vCPUs (AMD EPYC)."]}}